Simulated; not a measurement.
{"formula": "AgCdInS3", "space_group": "Cm", "property": "point defect", "of": {"defect": "Cd vacancy"}, "method": {"name": "HSE06 supercell at one k-point, with the atoms held where r²SCAN+rVV10 left them after a search in PBEsol, and corrected for its size", "program": "VASP 6.6.1, with our DFT code for the band gap and the permittivities, and pydefect 0.10.1 for the correction"}, "notes": ["Charges from +2 to −2 were calculated, in a supercell of 48 atoms whose images lie 10.0 Å apart. There, at one mean-value k-point, away from Γ, VASP relaxed 26 defect structures with PBEsol, and then, with r²SCAN+rVV10, the best at each charge that the defect held. A relaxation stops, often at its first step in the second functional, once it is predicted to gain under 4 meV more in the first or 8 meV in the second, and that gain is counted. One that runs out of steps may have up to 50 meV left. The size correction (after Kumagai and Oba) uses a static permittivity of 9.2 to 10.3 by axis.", "The remaining notes are on the crystal's structure and ground state.", "r²SCAN+rVV10 puts Cu's and Ag's filled d levels too high, so such a compound's gap is typically 0.6 to 1.1 eV too narrow, and can close."], "caution": "Some of these results are doubtful; see the notes after them.", "values": {"stable_charges": null, "transition_levels": null}, "structure": {"cell": {"a": 13.647, "b": 4.076, "c": 5.87, "beta": 115.59}, "sites": [["Ag", "2a", 0, 0, 0], ["Cd", "2a", 0.3358, 0, 0.3373], ["In", "2a", 0.6627, 0, 0.6511], ["S", "2a", 0.167, 0, 0.9073], ["S", "2a", 0.5004, 0, 0.2547], ["S", "2a", 0.829, 0, 0.5848]], "relaxed_in": "r²SCAN+rVV10", "starting_structure": "a calculated one, made by putting other elements into a structure from the Materials Project or the Crystallography Open Database and relaxing it with the learned potential PET-OMat"}, "ground_state": {"method": "r²SCAN+rVV10", "program": "our DFT code", "energy_above_hull_meV_per_atom": 20, "magnetic_order": "none"}, "notes_on_the_results": {"notes": ["VASP then ran HSE06 on two of the defect's structures and on the perfect cell, with the atoms held. Those are the states that were stable in r²SCAN or might become so, and the hybrid hasn't tested any other charge. The valence-band top is the perfect cell's highest level, moved by r²SCAN's step from its k-point to the true top, and the gap of 1.3 eV is HSE06's by our DFT code.", "Its levels in HSE06 aren't settled, since not every run finished soundly.", "Counting from the valence-band top, the study from r²SCAN+rVV10's energies, in the same gap, has (0/−2) unsettled at 0.47 eV. Not all of that study's levels are settled.", "These further numbers aren't settled. HSE06 has only a state at a charge of −2, and so no level."], "on_the_method": {"known_error": "This sort of defect wasn't checked systematically, but donors' levels deeper than 0.1 eV were 0.3 eV from measured ones on average, and anion vacancies' 0.5 eV."}}, "run_times": {"this_property": ["Our DFT code, r²SCAN single point, 2 runs (6 atoms): 6 s (64 k-points) and 18 s (243 k-points) on 4 vCPUs (Intel Xeon).", "Our DFT code, r²SCAN single point with band energies, 2 runs (6 atoms, 144 k-points): 10 s (bands at 10 k-points) and 29 s (bands at 283 k-points) on 4 vCPUs (Intel Xeon).", "Our DFT code, HSE06 single point with band energies (6 atoms, 135 k-points, bands at 1 k-point): 2.4 min on 16 vCPUs (Intel Xeon).", "Our DFT code, r²SCAN single point with band energies (6 atoms, 135 k-points, bands at 4 k-points): 5 s on 4 vCPUs (Intel Xeon 6975P-C).", "Our DFT code, r²SCAN DFPT Γ-point phonons, permittivity and Born charges with their ground state (6 atoms, 243 k-points, further k-points of its own for the field's response): 7 s on one H100 GPU.", "pydefect, finite-size charge corrections, 28 runs: 2 to 4 s each on 4 vCPUs (AMD EPYC), summing to 76 s.", "Its runs, timed or not, include those on the perfect crystal, and the semilocal search for the defect's structures."]}}